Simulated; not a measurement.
{"formula": "Co3GaGe2", "space_group": "P6/mmm", "property": "electric field gradients and quadrupole couplings", "method": {"name": "r²SCAN", "program": "dft", "known_error": "In our tests on 74 crystals, none a known magnet or with a U, 83 quadrupole couplings lay typically 10% from the measured ones, but small ones can be far off, and in four salts with nearly degenerate d orbitals Fe's Mössbauer splittings were mostly 1.6 to 3 times too large."}, "notes": ["The gradients are for atoms at rest. Vzz is the tensor's principal value of largest size. A coupling is the size of eQVzz/h, for the isotope's tabulated quadrupole moment Q (Stone, IAEA, INDC(NDS)-0833, 2021).", "The remaining notes are on the crystal's structure and ground state.", "r²SCAN puts the magnetic metals Cr, Fe and Co too low in energy beside many of their compounds, so one that has been made can seem unstable, most of all where that element is among its competing phases.", "r²SCAN can give a metal moments that are too large, or that the real one lacks, and can choose the wrong order."], "caution": "Some of these results are doubtful; see the notes after them.", "values": {"sites": {"Co": {"Vzz_1e21_V_per_m2": -4.22, "asymmetry": 0.57, "isotope": "59Co", "quadrupole_coupling_size_MHz": 42.9, "highest_NQR_line_MHz": 8.89}, "Ga": {"Vzz_1e21_V_per_m2": 23.1, "asymmetry": 0.02, "Vzz_axis": "along c", "isotope": "69Ga", "quadrupole_coupling_size_MHz": 95.5, "highest_NQR_line_MHz": 47.7}, "Ge": {"Vzz_1e21_V_per_m2": -15.5, "asymmetry": 0.02, "isotope": "73Ge", "quadrupole_coupling_size_MHz": 73.3, "highest_NQR_line_MHz": 12.2}}}, "structure": {"cell": {"a": 4.969, "c": 3.853}, "sites": [["Co", "3f", 0.5, 0, 0], ["Ga", "1a", 0, 0, 0], ["Ge", "2d", "1/3", "2/3", 0.5]], "relaxed_in": "r²SCAN", "starting_structure": "a calculated one, made by putting other elements into a structure from the Materials Project or the Crystallography Open Database and relaxing it with the learned potential PET-OMat"}, "ground_state": {"method": "r²SCAN", "program": "dft", "energy_above_hull_meV_per_atom": 10, "magnetic_order": "antiferromagnetic"}, "notes_on_the_results": {"notes": ["By Löwdin's projections, Ga's p orbital along the axis of Vzz holds 0.38 electrons, and the two across it 0.88 each on average. These counts move charge from anions to cations, so they compare only between sites with like neighbours, and to about 0.03 electron. In our tests such counts followed large changes of a gradient, but not always those of about 10%.", "At Co and Ge, a coarser mesh of k-points may change the gradient by up to a quarter, or by 0.04 × 10²¹ V/m² where it is small.", "The gradients are those of the magnetic state, whose order, uneven filling of the orbitals or slight distortion can give a site a gradient or an asymmetry that the structure's symmetry forbids. Where it makes a site's atoms differ, the largest is given. Vzz runs from −4.22 to +2.00 at Co. An NQR line leaves out the hyperfine field of that order, which would split it.", "The remaining notes are on the crystal's structure and ground state.", "In its magnetic order, a distortion strains the crystal by up to 1.2% and shifts atoms by up to 0.02 Å, which is averaged out in the structure that is given."]}, "run_times": {"this_property": ["r²SCAN single point with electric field gradients, 2 runs (12 atoms, spin-polarised): 28 s (600 k-points) and 48 s (1,200 k-points) on 16 vCPUs (AMD EPYC).", "r²SCAN single point (12 atoms, 700 k-points, spin-polarised): 43 s on 16 vCPUs (AMD EPYC).", "Together these used 32 vCPU-minutes."]}}